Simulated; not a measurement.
{"formula": "ZrNiSn", "space_group": "F-43m", "property": "self-trapping of a carrier as a small polaron", "of": {"carrier": "hole"}, "method": {"name": "r²SCAN supercell at one k-point, searched from several distortions in PBEsol, with the carrier's self-interaction avoided by taking its energy from an orbital of the distorted, neutral cell and its forces from a run with a twentieth of it", "program": "VASP 6.6.1, with our DFT code for the permittivities", "known_error": "In 34 cases in oxides and halides, of which only three were free holes, it agreed with measurement on whether a carrier traps itself."}, "notes": ["The values leave out spin–orbit coupling.", "The remaining notes are on the crystal's structure and ground state.", "In an intermetallic compound, boride, carbide or silicide of a transition metal, the gap in r²SCAN can be too wide as well as too narrow."], "caution": "The crystal's structure or ground state is in some doubt; see the notes after the results.", "structure": {"cell": {"a": 6.114}, "sites": [["Zr", "4a", 0, 0, 0], ["Ni", "4c", 0.25, 0.25, 0.25], ["Sn", "4b", 0.5, 0.5, 0.5]], "relaxed_in": "r²SCAN", "starting_structure": "a calculated one from the Materials Project"}, "values": {"trapping_energy_eV": 0.0}, "ground_state": {"method": "r²SCAN", "program": "our DFT code", "energy_above_hull_meV_per_atom": 0, "magnetic_order": "none"}, "notes_on_the_results": {"notes": ["The supercell has 48 atoms, and its images lie 10.6 Å apart. In that cell, at one mean-value k-point, away from Γ, VASP relaxed three starting distortions with PBEsol, in which none bound the hole, and then the likeliest of them with r²SCAN. In r²SCAN, at that k-point, the undistorted cell's highest filled orbital is 59% on Zr, 24% on Ni and 17% on Sn, counting only what lies within spheres about the atoms.", "No self-trapped hole was found. From the likeliest starting structure it spread too far to count as localised in both functionals, even when the forces that it exerts on the atoms were artificially increased. So the trapping energy is given as 0. A large polaron, wider than the cell, isn't ruled out.", "A starting distortion around a single atom was calculated for Zr, Ni and Sn. The ions of Ni are kept low-spin, and the method hasn't been tested on them.", "The remaining notes are on the crystal's structure and ground state.", "Learned potentials relaxed some other structures of this formula and put them higher, and DFT didn't calculate them, so one may still be lower."]}, "run_times": {"this_property": ["Our DFT code, r²SCAN single point (3 atoms, 6×6×6 k-mesh): 6 s on 4 vCPUs (Intel Xeon Platinum 8259CL).", "Our DFT code, r²SCAN DFPT Γ-point phonons, permittivity and Born charges with their ground state (3 atoms, 7×7×7 k-mesh, further k-points of its own for the field's response): 17 s on 4 vCPUs (Intel Xeon Platinum 8488C)."]}}